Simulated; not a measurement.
{"formula": "AlN", "space_group": "P6_3mc", "property": "Seebeck coefficient against doping and temperature", "of": {"carriers": "holes"}, "method": {"name": "Boltzmann equation at a constant relaxation time, on r²SCAN's bands with spin–orbit coupling", "program": "The DFT code and BoltzTraP2 26.3.1", "known_error": "In our only tests with gaps over 1 eV in r²SCAN, on three oxides and TiCoSb, whose gaps reach 2.2 eV, it fell short of all 14 measured coefficients, typically by a third."}, "notes": ["BoltzTraP2 interpolated the bands from 136 k-points that symmetry leaves distinct, and misses further points near the edges by about 1 meV.", "Each mass is that of one parabolic band with as many holes and the same conductivity or Seebeck coefficient.", "The values without an axis are for grains of all orientations side by side.", "While one sign of carrier conducts, the coefficient depends on how the relaxation time changes with energy, and not on its length. The second set of values has scattering in proportion to the density of states, which in doped crystals missed measurements by more, nearly always falling short, and sometimes had the wrong sign.", "Doping only moves the Fermi level in the static crystal's bands, which is crude at 10²¹ per cm³. Phonon drag and polarons are left out, and whether the crystal can be so doped or so heated isn't calculated.", "The remaining notes are on the crystal's structure and ground state.", "The gap in r²SCAN is typically 20 to 30% too narrow, by our tests."], "caution": "Some of these results are doubtful; see the notes after them.", "values": {"net_doping_per_cm3": [1e+18, 1e+19, 1e+20, 1e+21], "seebeck_coefficient_microvolt_per_K": {"300 K": [553, 356, 171, 55], "600 K": [657, 459, 268, 128], "900 K": [745, 547, 353, 194]}, "seebeck_coefficient_with_scattering_by_density_of_states_microvolt_per_K": {"300 K": [498, 302, 124, -3], "600 K": [588, 390, 197, 36], "900 K": [648, 450, 254, 83]}, "seebeck_coefficient_by_axis_microvolt_per_K": {"a": {"300 K": [583, 386, 200, 86], "600 K": [711, 514, 322, 176], "900 K": [807, 610, 414, 241]}, "c": {"300 K": [546, 349, 163, 39], "600 K": [638, 440, 247, 98], "900 K": [712, 515, 320, 159]}}, "conductivity_over_relaxation_time_1e18_per_ohm_m_s": {"300 K": [0.028, 0.27, 2.6, 17], "600 K": [0.022, 0.22, 2.1, 16], "900 K": [0.018, 0.18, 1.7, 15]}, "conductivity_over_relaxation_time_by_axis_1e18_per_ohm_m_s": {"a": {"300 K": [0.0077, 0.077, 0.79, 8.5], "600 K": [0.0083, 0.083, 0.84, 9.0], "900 K": [0.009, 0.09, 0.9, 9.5]}, "c": {"300 K": [0.068, 0.67, 6.1, 34], "600 K": [0.048, 0.48, 4.5, 30], "900 K": [0.035, 0.35, 3.4, 26]}}, "fermi_level_below_the_valence_band_top_eV": {"300 K": [-0.11, -0.04, 0.03, 0.18], "600 K": [-0.27, -0.15, -0.03, 0.15], "900 K": [-0.47, -0.29, -0.11, 0.11]}, "conductivity_mass_in_electron_masses": {"300 K": [1.0, 1.0, 1.1, 1.7], "600 K": [1.3, 1.3, 1.4, 1.8], "900 K": [1.6, 1.6, 1.6, 1.9]}, "seebeck_mass_in_electron_masses": {"300 K": [1.6, 1.6, 1.6, 1.8], "600 K": [1.8, 1.8, 1.8, 2.4], "900 K": [2.3, 2.3, 2.4, 3.0]}, "highest_power_factor_over_relaxation_time_1e10_W_per_m_K2_s": {"300 K": 7.5, "600 K": 26, "900 K": 56}, "doping_at_that_power_factor_per_cm3": {"300 K": 1e+20, "600 K": 1e+21, "900 K": 1e+21}, "seebeck_coefficient_at_that_power_factor_microvolt_per_K": {"300 K": 154, "600 K": 128, "900 K": 194}, "gap_of_these_bands_eV": 4.88}, "structure": {"cell": {"a": 3.107, "c": 4.978}, "sites": [["Al", "2b", "1/3", "2/3", 0], ["N", "2b", "1/3", "2/3", 0.3816]], "relaxed_in": "r²SCAN", "starting_structure": "a measured one from the Crystallography Open Database"}, "ground_state": {"method": "r²SCAN", "program": "dft", "energy_above_hull_meV_per_atom": 0, "magnetic_order": "none"}, "notes_on_the_results": {"notes": ["The bands have a gap of 4.88 eV, against a gap of 4.88 eV without spin–orbit coupling.", "Within 0.3 eV of their top, the valence bands have maxima at Γ (one valley) and at Γ (one valley, shared by 2 bands, 0.22 eV lower).", "The highest power factor is sought among the dopings of 10¹⁷ to 10²¹ per cm³ that give the coefficient the carriers' own sign, and leave the Fermi level within 0.5 eV of the gap. At 600 and 900 K it is still rising at one of those limits.", "The remaining notes are on the crystal's structure and ground state.", "Only estimates put some other structures of this formula higher, so one may still be lower. They rest partly on a stored DFT result in the DFT code's r²SCAN, and partly on structures that a learned potential relaxed, and DFT didn't."]}, "run_times": {"this_property": ["r²SCAN+SOC single point with band energies, 3 runs (4 atoms, 320 k-points): from 5 s (bands at 51 k-points) to 7 s (bands at 95 k-points) on 4 vCPUs, summing to 18 s.", "BoltzTraP2, band interpolation and Boltzmann transport (4 atoms, 14 bands, 136 irreducible k-points): 18 s on 4 vCPUs (AMD EPYC).", "BoltzTraP2, band interpolation and search for valleys (4 atoms, 14 bands, 136 irreducible k-points): 6 s on 4 vCPUs (AMD EPYC).", "Together these used 2.8 vCPU-minutes."]}}